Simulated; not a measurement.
{"formula": "RhCmO3", "space_group": "Pnma", "property": "relaxed structure and formation energy", "method": {"name": "r²SCAN", "program": "dft", "known_error": "On compounds of Pa to Cm in our tests, with or without rVV10, it missed over 50 measured formation enthalpies by 0.07 to 0.08 eV per atom and 147 volumes by 2.2% on average."}, "notes": ["DFT took every step of the relaxation. No distortion of lower symmetry was looked for, except any that an order of spins or orbitals brings, so the crystal may be unstable against one.", "The values with spin–orbit coupling rest on a further run, with no atom moved and the spins started along c. All the others leave it out. With Pa to Cm we haven't tested the coupling's effect on the formation energy against measurement, and it can differ much between functionals and between programs.", "The hull is built from a list of measured and predicted phases of these elements, in the same method. Most of those were relaxed by a learned potential and then loosely by DFT, which in a few left the potential's cell as it was.", "In our tests the cohesive energies of 22 transition metals missed by 0.4 eV per atom on average, and a compound carries its elements' errors in proportion.", "In our tests the cohesive energies of Th to Cm missed by up to 1 eV per atom.", "The density takes Cm's mass number as 247.", "A label such as O1 counts that element's sites, in the structure's order.", "The formation energy is relative to fcc Rh, antiferromagnetic distorted double hcp Cm and O₂ molecules.", "Our list of phases has no other structure of this formula, so none was compared.", "Nearly all the compounds of Cm from which the hull is built are copies of like elements' compounds, so a missing competing phase is likelier than usual.", "Curium has no stable isotope, so this crystal is radioactive.", "With spin–orbit coupling a gap in r²SCAN is usually too narrow, so it needn't be nearer the real one than the gap without.", "r²SCAN can choose the wrong magnetic order, or give one to a crystal that really has none."], "structure": {"cell": {"a": 5.817, "b": 7.754, "c": 5.344}, "sites": [["Rh", "4a", 0, 0, 0], ["Cm", "4c", 0.0767, 0.25, 0.475], ["O", "4c", 0.4627, 0.25, 0.615], ["O", "8d", 0.1946, 0.5544, 0.6834]], "relaxed_in": "r²SCAN", "before_relaxation": {"source": "a guess, made by putting other elements into another crystal's structure, with its cell estimated from like compounds, by learned potentials and a fit to DFT's volumes", "space_group": "Pnma", "cell": {"a": 5.657, "b": 7.777, "c": 5.448}, "sites": [["Rh", "4a", 0, 0, 0], ["Cm", "4c", 0.0818, 0.25, 0.4717], ["O", "4c", 0.4586, 0.25, 0.6207], ["O", "8d", 0.1929, 0.5569, 0.6795]]}}, "values": {"formation_energy_eV_per_atom": -2.274, "energy_above_hull_meV_per_atom": 0, "cohesive_energy_eV_per_atom": 5.82, "band_gap_eV": 0.97, "gap_is_direct": true, "least_direct_gap_eV": 0.97, "density_g_per_cm3": 10.97, "volume_Å3_per_atom": 12.05, "magnetic_order": "antiferromagnetic", "kind_of_order_is_decided_in_this_method": true, "net_moment_μB_per_formula_unit": 0.0, "formation_energy_with_spin_orbit_eV_per_atom": -2.261, "band_gap_with_spin_orbit_eV": 0.86, "dimensions_of_bonding": 3, "is_polar": false, "nearest_neighbours_Å": {"Rh–O": 2.05, "Cm–O": 2.29}, "neighbours": {"Rh": "6 O (2 at 2.05, 2 at 2.07 and 2 at 2.08 Å) [RhO₆ octahedron]", "Cm": "8 O at 2.29 to 2.70 Å [1 more O at 3.22 Å]", "O1": "2 Rh at 2.05 Å (143° apart) and 2 Cm at 2.29 and 2.37 Å", "O2": "2 Rh at 2.07 and 2.08 Å (144° apart) and 3 Cm (1 at 2.35, 1 at 2.55 and 1 at 2.70 Å)"}, "shortest_distances_of_other_pairs_Å": {"Rh–Cm": 3.14, "Cm–Cm": 3.77, "Rh–Rh": 3.88}, "lowest_mixture_of_other_formulas": [{"formula": "Rh2Cm5O12", "space_group": "C2/m", "share_of_atoms": 0.585, "formation_energy_eV_per_atom": -2.679, "structure_is_by_analogy": true}, {"formula": "Rh2CmO5", "space_group": "Pnma", "share_of_atoms": 0.369, "formation_energy_eV_per_atom": -1.783, "structure_is_by_analogy": true}, {"formula": "Rh", "share_of_atoms": 0.046}], "energy_above_that_mixture_meV_per_atom": -49}, "notes_on_the_results": {"notes": ["Through its 6 O, Rh shares faces with 2 Cm, edges with 4 Cm, and corners with 6 Rh (Rh–O–Rh 143 to 144°) and 2 Cm. Through its 8 O, Cm shares faces with 2 Rh, edges with 4 Rh and 4 Cm, and corners with 2 Rh and 6 Cm.", "The relaxed crystal is itself among the listed phases, one built by analogy with a form of SmRhO₃.", "The band gap is direct, at Γ.", "At its size, the gap in r²SCAN is typically 20 to 40% too narrow, by our tests, and can be under half the real one."]}, "run_times": {"relaxation_and_ground_state": ["r²SCAN single point, 6 runs (20 atoms, spin-polarised): from 57 s (36 k-points) to 2.4 min (72 k-points, light settings) on 4 vCPUs (Intel Xeon), summing to 9.9 min.", "r²SCAN single point, 14 runs (spin-polarised): from 9 s (20 atoms, 72 k-points, light settings) to 57 s (20 atoms, 160 k-points) on 16 vCPUs, summing to 7.0 min.", "r²SCAN relaxation (20 atoms, 90 k-points, spin-polarised, 8 steps): 2.5 min on 16 vCPUs (Intel Xeon).", "r²SCAN single point with band energies, 3 runs (20 atoms, spin-polarised): from 76 s (72 k-points, bands at 13 k-points) to 3.8 min (160 k-points, bands at 11 k-points) on 16 vCPUs (Intel Xeon), summing to 7.5 min.", "r²SCAN+SOC single point with band energies, 2 runs (20 atoms, 72 k-points): 6.0 min (bands at 13 k-points) and 20 min (with a search for the band edges over many further k-points) on 16 vCPUs (Intel Xeon).", "Together these used 12 vCPU-hours."]}}